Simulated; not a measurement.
{"case": "B in place of Si at the interface of PdSi(001) on Si(111)", "method": "The results below are calculated by density functional theory, and not measured. Each follows the name of its functional. The learned potential PET-MAD relaxed 262 starting structures. From its lowest and displacements of the best, r²SCAN in our DFT code (PAW, 500 eV, Gaussian smearing of 0.1 eV) relaxed 27 to 0.02 eV/Å on a shifted 3×2 k-mesh, and gave the listed sites' values on 6×4. The slab has a dipole correction. Its two ends are held, at the distance that PET-MAD's relaxation or else the clean cell gave, unless r²SCAN's stress across it was over 0.3 GPa and so reset that. HSE06, also in our DFT code, ran on the whole cell at r²SCAN's structures. Its value is its difference from r²SCAN on 3×2, added to r²SCAN's. Taking that on 2×1 instead moves the energies and shifts that are given by up to 0.05 eV. For 5 of HSE06's sites our DFT code warned that a state with a gap or unpaired electrons might lie lower, which wasn't pursued. Band edges are the bulk crystal's in the same functional, placed in the cell by the potential at its atoms. For the lower density, only each region's lowest site, and any undistorted rival of a distorted one, were relaxed again by r²SCAN in a wider cell, with spin where they had it and values on 3×3. The meshes leave a change of under about 0.03 eV between the densities unresolved. A site has spin only where a moment is given. Nothing has spin–orbit coupling.", "check_against_measurements": "This method failed its check against measurements: r²SCAN missed 14 segregation and partition energies at silicides and germanides by 0.46 eV (root mean square), against 0.28 eV for guessing zero, though nearly all of those rest on one study each and about half weren't at equilibrium. Its shifts at the lowest site missed 22 measured changes in the effective barrier, mostly at unknown densities of dopant, by 0.26 eV, against 0.29 eV for guessing no change, and had the right sign for only 11 of the 15 that were 0.1 eV or more. No measurement tested the segregation energy from the semiconductor's interior, which site is lowest, the barriers themselves, or any value in HSE06 or at the lower density.", "numerical_checks": "In 24 cases at contacts, r²SCAN single points in VASP came within 0.08 eV of our DFT code's for one segregation energy each and any shift, and a finer k-mesh moved those by up to 0.04 eV. A longer search found no lower site for that energy but for a form of Se in Si that only a dense sheet can take. A slab thinner by a fifth moved four dopants' energies at one contact by up to 0.07 eV from the semiconductor's interior and 0.13 eV from the metal's.", "limits": "This is one ordered interface at 0 K, with one dopant atom in each cell. It has no steps, dislocations, vacancies, clusters or second phases, which can dominate a real sample, and nothing tests whether so much of the dopant would dissolve.", "interface": "Calculated figures here are r²SCAN's, unless another method is named. PdSi (MnP type, space group Pnma, with a = 5.58, b = 3.45 and c = 6.13 Å before straining) is laid with its (001) face on Si(111), and its [1 0 0] direction along the semiconductor's [1 −1 0]. The semiconductor has r²SCAN's own lattice, and the contact is strained to fit it, by +3.5% along that direction and −3.4% across it. This orientation was picked because it fits a small cell, and needn't be the one in which a real film grows. The Si ends in a plane of 6 Si. The next plane has 6 Si, and the one over it 4 Pd. At the interface, 2 Si lie off the contact's own sites, and are counted with it. The bonds from the semiconductor to the contact, up to 1.2 times the sum of the covalent radii, are 6 Si–Si of 2.33 to 2.38 Å. The slab has 29 Å of the semiconductor under 16 Å of the contact. The contact's far face is held on the strained crystal's sites, and is bare. Hydrogen closes every bond of the semiconductor's far face. The learned potential PET-MAD searched over where each crystal ends and how the two lie, with single atoms of Pd and Si added or removed, and r²SCAN relaxed 9 of its lowest structures. The lowest of those was taken. Short anneals with that potential then found no lower arrangement of the same atoms. The search may have missed a lower structure, and kept only abrupt ones, so any mixing or further reaction of the two crystals is left out. The structure wasn't compared with a measured one.", "definitions": "The segregation energy is that of the cell with B on the lowest site found at the interface, less that with it on the lowest found in one side's interior, both in place of Si. It is negative where the dopant prefers the interface, which reaches from about 4.6 Å under the boundary to 4.0 Å over it. The boundary is the height at which Si, below, meets PdSi. The energies in sites count from that lowest site at the interface. Every cell is neutral and has one dopant, so in an interior too the dopants form a sheet. Its carriers can pass to the other side, 1 to 2 nm away, so that reference isn't a bulk crystal's at a set Fermi level. The shift is the doped cell's barrier for electrons less the clean cell's, from the electrostatic potential at the deep atoms of each side, so that it includes any band bending in the first 1 to 2 nm. The barrier for holes changes by as much the other way. A barrier lies between the Fermi level and a band edge of bulk Si, and is negative where the Fermi level is in that band. B was also tried in place of Pd or as an interstitial, with DFT only where the potential put that near the lowest. Sites that replace different atoms are compared at the chemical potentials that the crystals Si and PdSi set.", "warnings": ["Some of these results are doubtful; see the notes after them."], "dopant_density_in_1e14_per_cm2": 1.3, "segregation_energy_eV": {"from the interior of Si": {"r2SCAN": -0.48, "HSE06": -0.65}, "from the interior of PdSi": {"r2SCAN": -1.12, "HSE06": -1.21}}, "electron_barrier_shift_eV": {"r2SCAN": 0.22, "HSE06": 0.33}, "lowest_site_at_the_interface": {"relaxed_in": "r2SCAN", "place": "the second atomic layer of Si", "sort": "in place of Si", "height_over_the_boundary_A": -2.0, "neighbours": "4 Si at 2.05 to 2.08 Å", "replaces_atom": 110}, "partition_energy_eV": {"inside PdSi less inside Si": {"r2SCAN": 0.64, "HSE06": 0.56}}, "barriers_eV": {"r2SCAN": {"clean": {"for electrons": 0.53, "for holes": 0.25}, "doped": {"for electrons": 0.75, "for holes": 0.03}}, "HSE06": {"clean": {"for electrons": 0.71, "for holes": 0.44}, "doped": {"for electrons": 1.04, "for holes": 0.11}}}, "at_a_lower_density_in_r2SCAN": {"dopant_density_in_1e14_per_cm2": 0.65, "segregation_energy_eV": {"from the interior of Si": -0.45, "from the interior of PdSi": -1.14}, "electron_barrier_shift_eV": 0.17, "neighbours_at_the_interface": "4 Si at 2.05 to 2.08 Å"}, "sites": [{"relaxed_in": "r2SCAN", "place": "the interior of Si", "sort": "in place of Si", "height_over_the_boundary_A": -14.5, "neighbours": "4 Si at 2.08 to 2.09 Å", "replaces_atom": 52, "counts_as_the_interface": false, "energy_eV": {"r2SCAN": 0.48, "HSE06": 0.65}, "raises_the_upper_ends_levels_against_the_lowers_by_eV": {"r2SCAN": -0.31}}, {"relaxed_in": "r2SCAN", "place": "the sixth atomic layer of Si", "sort": "in place of Si", "height_over_the_boundary_A": -8.2, "neighbours": "4 Si at 2.08 to 2.09 Å", "replaces_atom": 83, "counts_as_the_interface": false, "energy_eV": {"r2SCAN": 0.4}, "raises_the_upper_ends_levels_against_the_lowers_by_eV": {"r2SCAN": -0.26}}, {"relaxed_in": "r2SCAN", "place": "the third atomic layer of Si", "sort": "in place of Si", "height_over_the_boundary_A": -4.4, "neighbours": "4 Si at 2.04 to 2.08 Å", "replaces_atom": 109, "counts_as_the_interface": true, "energy_eV": {"r2SCAN": 0.17, "HSE06": 0.22}, "electron_barrier_shift_eV": {"r2SCAN": 0.25, "HSE06": 0.44}}, {"relaxed_in": "r2SCAN", "place": "the second atomic layer of Si", "sort": "in place of Si", "height_over_the_boundary_A": -2.0, "neighbours": "4 Si at 2.05 to 2.08 Å", "replaces_atom": 110, "counts_as_the_interface": true, "energy_eV": {"r2SCAN": 0.0, "HSE06": 0.0}, "electron_barrier_shift_eV": {"r2SCAN": 0.22, "HSE06": 0.33}}, {"relaxed_in": "r2SCAN", "place": "the second atomic layer of Si", "sort": "in place of Si", "height_over_the_boundary_A": -1.9, "neighbours": "4 Si at 2.08 Å", "replaces_atom": 105, "counts_as_the_interface": true, "energy_eV": {"r2SCAN": 0.17}, "electron_barrier_shift_eV": {"r2SCAN": 0.22}}, {"relaxed_in": "r2SCAN", "place": "the first atomic layer of Si", "sort": "in place of Si", "height_over_the_boundary_A": -1.2, "neighbours": "4 Si at 2.04 to 2.09 Å", "replaces_atom": 121, "counts_as_the_interface": true, "energy_eV": {"r2SCAN": 0.01, "HSE06": -0.02}, "electron_barrier_shift_eV": {"r2SCAN": 0.19, "HSE06": 0.25}}, {"relaxed_in": "r2SCAN", "place": "the first atomic layer of Si", "sort": "in place of Si", "height_over_the_boundary_A": -1.1, "neighbours": "4 Si at 2.05 to 2.10 Å", "replaces_atom": 111, "counts_as_the_interface": true, "energy_eV": {"r2SCAN": 0.15}, "electron_barrier_shift_eV": {"r2SCAN": 0.18}}, {"relaxed_in": "r2SCAN", "place": "the interior of PdSi", "sort": "in place of Si", "height_over_the_boundary_A": 7.3, "neighbours": "6 Pd at 2.25 to 2.61 Å", "replaces_atom": 148, "counts_as_the_interface": false, "energy_eV": {"r2SCAN": 1.16}}, {"relaxed_in": "r2SCAN", "place": "the interior of PdSi", "sort": "in place of Si", "height_over_the_boundary_A": 7.6, "neighbours": "5 Pd at 2.17 to 2.45 Å", "replaces_atom": 140, "counts_as_the_interface": false, "energy_eV": {"r2SCAN": 1.12, "HSE06": 1.21}}], "change_in_an_electrons_potential_energy": {"about": "In r²SCAN, with the dopant on that lowest site: the median over the other atoms in slices of 4 Å, against the deep atoms of Si.", "height_over_the_boundary_A": [-30, -27, -23, -18, -14, -10, -6, -1, 2, 6, 10, 14, 17], "eV": [0.0, 0.0, 0.0, 0.0, 0.02, 0.03, 0.07, -0.06, -0.21, -0.23, -0.22, -0.22, -0.22]}, "structures": {"about": "Cartesian positions in Å, both relaxed in r²SCAN. The doped one has the lowest site at the interface, and began from PET-MAD's relaxed structure. Atoms count from 1.", "cell": [[0.0, 6.6678, 0.0], [-11.5489, 0.0, 0.0], [0.0, 0.0, 61.3548]], "boundary_z": 38.18, "held_atoms": [1, 2, 8, 9, 15, 16, 22, 23, 29, 30, 36, 37, 43, 44, 45, 46, 47, 48, 172, 173, 174, 176, 184, 185, 186, 188, 196, 197, 198, 200, 208, 209, 210, 212], "clean": ["Si -1.926 3.334 7.995", "Si -0.001 4.445 8.755", "Si -0.001 4.446 11.110", "Si -9.625 5.558 11.898", "Si -9.625 5.559 14.256", "Si -7.700 0.002 15.043", "Si -7.700 0.003 17.402", "Si -3.851 0.000 7.995", "Si -1.926 1.111 8.755", "Si -1.926 1.113 11.111", "Si -0.001 2.224 11.898", "Si -0.001 2.225 14.256", "Si -9.625 3.336 15.043", "Si -9.625 3.337 17.401", "Si -9.625 3.334 7.995", "Si -7.700 4.445 8.755", "Si -7.700 4.446 11.110", "Si -5.775 5.557 11.898", "Si -5.775 5.559 14.256", "Si -3.851 0.002 15.043", "Si -3.850 0.003 17.401", "Si -0.001 0.000 7.995", "Si -9.625 1.111 8.755", "Si -9.625 1.113 11.110", "Si -7.700 2.224 11.898", "Si -7.700 2.225 14.256", "Si -5.775 3.336 15.043", "Si -5.775 3.337 17.402", "Si -5.776 3.334 7.995", "Si -3.851 4.445 8.755", "Si -3.851 4.446 11.110", "Si -1.926 5.557 11.898", "Si -1.926 5.559 14.256", "Si -0.001 0.002 15.043", "Si -0.001 0.003 17.402", "Si -7.700 0.000 7.995", "Si -5.776 1.111 8.755", "Si -5.775 1.112 11.111", "Si -3.851 2.224 11.898", "Si -3.851 2.225 14.256", "Si -1.926 3.336 15.043", "Si -1.926 3.337 17.402", "H -1.926 3.334 6.500", "H -3.851 -0.001 6.500", "H -9.625 3.334 6.500", "H -0.001 -0.001 6.500", "H -5.776 3.333 6.500", "H -7.700 -0.001 6.500", "Si -5.775 1.114 18.189", "Si -5.775 1.115 20.547", "Si -3.851 2.227 21.334", "Si -3.851 2.229 23.693", "Si -1.926 3.339 24.480", "Si -1.926 3.341 26.839", "Si -11.547 4.447 27.627", "Si -11.545 4.444 29.986", "Si -9.631 5.577 30.769", "Si -7.700 4.448 18.189", "Si -7.700 4.450 20.547", "Si -5.775 5.560 21.335", "Si -5.775 5.561 23.694", "Si -3.850 0.006 24.477", "Si -3.849 0.007 26.834", "Si -1.927 1.119 27.628", "Si -1.930 1.121 29.988", "Si -0.003 2.219 30.784", "Si -1.926 1.114 18.189", "Si -1.926 1.116 20.547", "Si -0.001 2.226 21.335", "Si -0.001 2.227 23.694", "Si -9.624 3.340 24.477", "Si -9.623 3.341 26.834", "Si -7.702 4.453 27.628", "Si -7.704 4.455 29.988", "Si -5.778 5.553 30.784", "Si -3.851 4.448 18.188", "Si -3.850 4.450 20.547", "Si -1.925 5.560 21.334", "Si -1.925 5.562 23.692", "Si -0.002 0.004 24.483", "Si -0.002 6.673 26.843", "Si -9.625 1.120 27.622", "Si -9.625 1.124 29.979", "Si -7.691 2.227 30.759", "Si -9.625 1.114 18.188", "Si -9.625 1.116 20.547", "Si -7.700 2.227 21.334", "Si -7.699 2.228 23.692", "Si -5.776 3.338 24.483", "Si -5.776 3.339 26.843", "Si -3.851 4.454 27.622", "Si -3.851 4.458 29.979", "Si -1.917 5.561 30.759", "Si -0.001 4.448 18.189", "Si -0.001 4.449 20.547", "Si -9.625 5.561 21.334", "Si -9.625 5.563 23.693", "Si -7.700 0.005 24.480", "Si -7.700 0.007 26.839", "Si -5.773 1.113 27.627", "Si -5.770 1.110 29.986", "Si -3.856 2.243 30.769", "Si -9.635 5.587 33.127", "Si -7.700 0.013 33.917", "Si -7.686 6.671 36.282", "Si -5.719 1.027 37.101", "Si -5.433 0.413 39.387", "Si -0.005 2.212 33.150", "Si -9.611 3.353 33.843", "Si -9.598 3.362 36.170", "Si -7.735 4.469 37.114", "Si -8.080 4.982 39.400", "Si -5.780 5.546 33.150", "Si -3.837 0.019 33.843", "Si -3.824 0.028 36.170", "Si -1.961 1.135 37.114", "Si -2.306 1.648 39.400", "Si -7.686 2.226 33.112", "Si -5.791 3.323 33.984", "Si -5.789 3.310 36.386", "Si -3.845 4.499 36.980", "Si -4.143 4.900 39.253", "Si -1.912 5.560 33.112", "Si -0.016 6.657 33.984", "Si -0.014 6.643 36.386", "Si -9.620 1.165 36.980", "Si -9.918 1.566 39.253", "Si -3.861 2.253 33.127", "Si -1.925 3.347 33.917", "Si -1.911 3.337 36.282", "Si -11.493 4.361 37.101", "Si -11.207 3.747 39.387", "Pd -4.480 2.566 40.236", "Pd -1.830 0.810 43.236", "Pd -0.409 4.994 43.992", "Pd -3.297 6.633 40.865", "Si -4.213 1.601 42.523", "Si -0.886 5.898 41.494", "Si -2.752 5.779 44.770", "Si -2.339 1.685 45.599", "Pd -1.970 4.006 40.276", "Pd -10.531 2.555 43.311", "Pd -9.050 6.651 44.061", "Pd -0.342 1.663 40.860", "Si -1.318 3.245 42.532", "Si -9.581 0.917 41.841", "Si -11.443 0.759 44.762", "Si -11.026 3.394 45.608", "Pd -7.744 0.672 40.276", "Pd -4.756 5.889 43.311", "Pd -3.275 3.317 44.061", "Pd -6.117 4.997 40.860", "Si -7.093 6.579 42.532", "Si -3.806 4.251 41.841", "Si -5.669 4.093 44.762", "Si -5.251 0.060 45.608", "Pd -10.255 5.900 40.236", "Pd -7.604 4.144 43.236", "Pd -6.183 1.660 43.992", "Pd -9.071 3.299 40.865", "Si -9.988 4.935 42.524", "Si -6.660 2.564 41.494", "Si -8.527 2.445 44.770", "Si -8.113 5.019 45.599", "Pd -4.717 2.479 46.387", "Pd -1.850 0.833 49.458", "Pd -0.391 4.988 50.163", "Pd -3.285 6.643 47.084", "Si -4.209 1.606 48.684", "Si -0.909 5.883 47.860", "Si -2.754 5.746 50.933", "Pd -4.707 2.471 52.541", "Pd -3.263 6.639 53.249", "Si -4.197 1.589 54.855", "Si -2.345 1.709 51.794", "Si -0.895 5.871 54.020", "Pd -1.832 4.146 46.391", "Pd -10.503 2.495 49.464", "Pd -9.053 6.657 50.174", "Pd -0.382 1.648 47.083", "Si -1.323 3.267 48.684", "Si -9.568 0.873 47.870", "Si -11.417 0.745 50.932", "Pd -1.819 4.138 52.541", "Pd -0.376 1.638 53.249", "Si -1.310 3.256 54.855", "Si -11.009 3.379 51.796", "Si -9.556 0.870 54.020", "Pd -7.606 0.812 46.391", "Pd -4.729 5.829 49.464", "Pd -3.278 3.323 50.174", "Pd -6.156 4.982 47.083", "Si -7.097 6.600 48.684", "Si -3.794 4.207 47.870", "Si -5.643 4.079 50.932", "Pd -7.594 0.804 52.541", "Pd -6.150 4.972 53.249", "Si -7.085 6.590 54.855", "Si -5.234 0.045 51.796", "Si -3.782 4.204 54.020", "Pd -10.492 5.813 46.387", "Pd -7.624 4.167 49.458", "Pd -6.165 1.654 50.163", "Pd -9.059 3.309 47.084", "Si -9.983 4.940 48.684", "Si -6.683 2.549 47.860", "Si -8.528 2.413 50.933", "Pd -10.481 5.805 52.541", "Pd -9.037 3.305 53.249", "Si -9.972 4.923 54.855", "Si -8.119 5.043 51.794", "Si -6.669 2.537 54.020"], "doped": ["Si -1.926 3.334 8.135", "Si -0.001 4.445 8.894", "Si 0.004 4.446 11.250", "Si -9.619 5.557 12.038", "Si -9.615 5.559 14.396", "Si -7.690 0.002 15.183", "Si -7.686 0.003 17.541", "Si -3.851 0.000 8.135", "Si -1.926 1.111 8.894", "Si -1.921 1.112 11.250", "Si 0.005 2.223 12.038", "Si 0.009 2.225 14.396", "Si -9.615 3.336 15.183", "Si -9.610 3.337 17.542", "Si -9.625 3.334 8.135", "Si -7.700 4.445 8.894", "Si -7.695 4.446 11.250", "Si -5.770 5.557 12.038", "Si -5.766 5.558 14.396", "Si -3.840 0.002 15.183", "Si -3.836 0.003 17.541", "Si -0.001 0.000 8.135", "Si -9.625 1.111 8.894", "Si -9.620 1.112 11.250", "Si -7.695 2.224 12.038", "Si -7.690 2.225 14.396", "Si -5.765 3.336 15.183", "Si -5.761 3.337 17.542", "Si -5.775 3.334 8.135", "Si -3.851 4.445 8.894", "Si -3.846 4.446 11.250", "Si -1.920 5.557 12.038", "Si -1.916 5.559 14.396", "Si 0.009 0.002 15.183", "Si 0.013 0.003 17.541", "Si -7.700 0.000 8.135", "Si -5.775 1.111 8.894", "Si -5.770 1.112 11.250", "Si -3.845 2.224 12.038", "Si -3.841 2.225 14.396", "Si -1.915 3.336 15.183", "Si -1.911 3.337 17.542", "H -1.926 3.334 6.640", "H -3.851 -0.001 6.640", "H -9.625 3.334 6.640", "H -0.001 -0.001 6.640", "H -5.776 3.333 6.640", "H -7.700 -0.001 6.640", "Si -5.760 1.114 18.328", "Si -5.756 1.115 20.687", "Si -3.831 2.227 21.474", "Si -3.827 2.229 23.832", "Si -1.901 3.339 24.619", "Si -1.896 3.340 26.976", "Si -11.517 4.446 27.762", "Si -11.507 4.441 30.119", "Si -9.596 5.557 30.926", "Si -7.685 4.449 18.329", "Si -7.681 4.450 20.688", "Si -5.755 5.561 21.476", "Si -5.751 5.562 23.836", "Si -3.826 0.008 24.623", "Si -3.821 0.012 26.982", "Si -1.893 1.121 27.773", "Si -1.884 1.126 30.135", "Si 0.046 2.227 30.939", "Si -1.911 1.114 18.328", "Si -1.907 1.115 20.687", "Si 0.019 2.226 21.474", "Si 0.023 2.226 23.832", "Si -9.600 3.336 24.617", "Si -9.596 3.334 26.974", "Si -7.675 4.451 27.762", "Si -7.676 4.451 30.119", "Si -5.748 5.551 30.908", "Si -3.835 4.449 18.329", "Si -3.832 4.450 20.688", "Si -1.906 5.561 21.475", "Si -1.902 5.562 23.834", "Si 0.023 0.005 24.623", "Si 0.028 6.672 26.982", "Si -9.596 1.114 27.770", "Si -9.593 1.111 30.131", "Si -7.677 2.235 30.916", "Si -9.610 1.114 18.328", "Si -9.606 1.115 20.687", "Si -7.680 2.226 21.473", "Si -7.676 2.227 23.830", "Si -5.752 3.338 24.621", "Si -5.749 3.338 26.981", "Si -3.822 4.455 27.756", "Si -3.817 4.460 30.110", "Si -1.879 5.560 30.888", "Si 0.014 4.448 18.329", "Si 0.018 4.449 20.688", "Si -9.606 5.561 21.475", "Si -9.602 5.561 23.834", "Si -7.676 0.005 24.620", "Si -7.673 0.006 26.978", "Si -5.750 1.116 27.773", "Si -5.751 1.117 30.135", "Si -3.823 2.242 30.894", "Si -9.594 5.538 33.290", "Si -7.668 0.021 34.019", "Si -7.728 6.665 36.378", "Si -5.720 1.003 37.149", "Si -5.408 0.363 39.437", "Si 0.079 2.237 33.307", "Si -9.577 3.358 34.206", "B -9.561 3.357 36.255", "Si -7.929 4.374 37.048", "Si -8.116 4.934 39.358", "Si -5.750 5.541 33.269", "Si -3.801 0.011 33.939", "Si -3.787 0.016 36.264", "Si -1.883 1.096 37.162", "Si -2.270 1.633 39.429", "Si -7.701 2.251 33.274", "Si -5.763 3.312 34.084", "Si -5.826 3.312 36.476", "Si -3.809 4.462 37.031", "Si -4.140 4.897 39.292", "Si -1.863 5.556 33.239", "Si 0.037 6.668 34.086", "Si 0.111 6.637 36.476", "Si -9.574 1.409 36.925", "Si -9.913 1.566 39.242", "Si -3.823 2.251 33.247", "Si -1.878 3.335 34.024", "Si -1.803 3.336 36.384", "Si -11.225 4.273 37.035", "Si -11.179 3.721 39.385", "Pd -4.471 2.550 40.241", "Pd -1.823 0.814 43.250", "Pd -0.409 5.002 43.991", "Pd -3.285 6.636 40.897", "Si -4.216 1.592 42.532", "Si -0.876 5.906 41.513", "Si -2.760 5.780 44.768", "Si -2.344 1.688 45.600", "Pd -1.943 4.012 40.286", "Pd -10.525 2.553 43.332", "Pd -9.049 6.654 44.038", "Pd -0.325 1.673 40.892", "Si -1.313 3.248 42.543", "Si -9.582 0.933 41.827", "Si -11.442 0.765 44.772", "Si -11.030 3.400 45.617", "Pd -7.744 0.660 40.262", "Pd -4.769 5.871 43.310", "Pd -3.281 3.316 44.050", "Pd -6.157 4.970 40.848", "Si -7.094 6.563 42.517", "Si -3.806 4.253 41.831", "Si -5.679 4.085 44.764", "Si -5.258 0.053 45.605", "Pd -10.259 5.908 40.224", "Pd -7.609 4.135 43.240", "Pd -6.197 1.648 43.978", "Pd -9.086 3.300 40.891", "Si -9.995 4.937 42.517", "Si -6.663 2.545 41.500", "Si -8.528 2.447 44.778", "Si -8.118 5.019 45.594", "Pd -4.725 2.474 46.379", "Pd -1.853 0.832 49.458", "Pd -0.393 4.988 50.161", "Pd -3.289 6.641 47.082", "Si -4.211 1.604 48.683", "Si -0.910 5.885 47.856", "Si -2.756 5.745 50.932", "Pd -4.706 2.471 52.541", "Pd -3.263 6.639 53.249", "Si -4.197 1.589 54.855", "Si -2.345 1.709 51.793", "Si -0.895 5.871 54.020", "Pd -1.838 4.147 46.386", "Pd -10.507 2.498 49.467", "Pd -9.053 6.659 50.174", "Pd -0.386 1.648 47.088", "Si -1.327 3.266 48.684", "Si -9.571 0.878 47.871", "Si -11.419 0.744 50.932", "Pd -1.819 4.138 52.541", "Pd -0.376 1.638 53.249", "Si -1.310 3.256 54.855", "Si -11.009 3.381 51.797", "Si -9.556 0.870 54.020", "Pd -7.610 0.807 46.384", "Pd -4.732 5.829 49.462", "Pd -3.281 3.322 50.173", "Pd -6.163 4.977 47.084", "Si -7.099 6.600 48.684", "Si -3.801 4.204 47.867", "Si -5.643 4.078 50.933", "Pd -7.594 0.804 52.541", "Pd -6.150 4.972 53.249", "Si -7.084 6.590 54.855", "Si -5.234 0.046 51.796", "Si -3.782 4.204 54.020", "Pd -10.486 5.817 46.382", "Pd -7.624 4.169 49.461", "Pd -6.166 1.653 50.162", "Pd -9.060 3.311 47.089", "Si -9.983 4.943 48.686", "Si -6.688 2.548 47.859", "Si -8.529 2.413 50.934", "Pd -10.481 5.805 52.541", "Pd -9.037 3.305 53.249", "Si -9.972 4.923 54.855", "Si -8.119 5.044 51.794", "Si -6.669 2.537 54.020"]}, "notes_on_the_results": {"warnings": ["In r²SCAN the Fermi level of the doped cell lies at or past a band edge of Si. Carriers then limit the shift, which depends on the method's gap and the slab's thickness."]}, "run_times": ["r²SCAN relaxation in our DFT code, 28 runs (212 to 213 atoms): 274 to 678 s each on 16 vCPUs (AMD EPYC).", "search of the dopant's sites with the learned potential PET-MAD (212 atoms): 810 s on 16 vCPUs (AMD EPYC).", "r²SCAN single point in our DFT code, 27 runs (2 to 212 atoms): 3 to 2,429 s each on 16 vCPUs (AMD EPYC, Intel Xeon).", "HSE06 single point in our DFT code, 6 runs (212 atoms): 334 to 400 s each on 32 vCPUs (AMD EPYC).", "HSE06 single point in our DFT code, 6 runs (212 atoms): 192 to 239 s each on 16 vCPUs (AMD EPYC).", "r²SCAN relaxation in our DFT code, 4 runs (424 atoms): 581 to 1,160 s each on 32 vCPUs (AMD EPYC).", "r²SCAN single point in our DFT code, 4 runs (424 atoms): 369 to 694 s each on 32 vCPUs (AMD EPYC).", "r²SCAN band edges of a bulk crystal in our DFT code, 2 runs (2 atoms): 5 s each on 16 vCPUs (AMD EPYC).", "HSE06 band edges of a bulk crystal in our DFT code (2 atoms): 7 s on 16 vCPUs (AMD EPYC)."]}